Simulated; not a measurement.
{"formula": "In4SnS8", "space_group": "R3m", "property": "Seebeck coefficient against doping and temperature", "of": {"carriers": "electrons"}, "method": {"name": "Boltzmann equation at a constant relaxation time, on HSE06's bands with spin–orbit coupling, as our own script fitted them to its levels and r²SCAN's", "program": "The DFT code and BoltzTraP2 26.3.1", "known_error": "In our tests on 16 doped crystals with gaps under 1 eV in r²SCAN, it missed 66 measured coefficients by 20 μV/K in the median, and nine in ten by under 70."}, "notes": ["BoltzTraP2 interpolated the bands from 308 k-points that symmetry leaves distinct, and misses further points near the edges by about 2 meV.", "Each mass is that of one parabolic band with as many electrons and the same conductivity or Seebeck coefficient.", "The values without an axis are for grains of all orientations side by side.", "While one sign of carrier conducts, the coefficient depends on how the relaxation time changes with energy, and not on its length. The second set of values has scattering in proportion to the density of states, which in doped crystals missed measurements by more, nearly always falling short, and sometimes had the wrong sign.", "The highest power factor is sought among the dopings of 10¹⁷ to 10²¹ per cm³ that give the coefficient the carriers' own sign, and leave the Fermi level within 0.5 eV of the gap.", "Doping only moves the Fermi level in the static crystal's bands, which is crude at 10²¹ per cm³. Phonon drag and polarons are left out, and whether the crystal can be so doped or so heated isn't calculated."], "caution": "Some of these results are doubtful; see the notes after them.", "structure": {"cell": {"a": 7.594, "c": 18.581}, "sites": [["In", "3a", 0, 0, 0], ["In", "9b", 0.1541, 0.8459, 0.4657], ["Sn", "3a", 0, 0, 0.6203], ["S", "3a", 0, 0, 0.3831], ["S", "3a", 0, 0, 0.8668], ["S", "9b", 0.1543, 0.8457, 0.7147], ["S", "9b", 0.1715, 0.8285, 0.2159]], "relaxed_in": "r²SCAN", "starting_structure": "a calculated one from the Materials Project"}, "values": {"net_doping_per_cm3": [1e+18, 1e+19, 1e+20, 1e+21], "seebeck_coefficient_microvolt_per_K": {"300 K": [-259, -98, -27, null], "600 K": [-350, -168, -53, null], "900 K": [-406, -218, -79, null]}, "seebeck_coefficient_with_scattering_by_density_of_states_microvolt_per_K": {"300 K": [-208, -61, -7, null], "600 K": [-294, -116, -15, null], "900 K": [-345, -158, -27, null]}, "seebeck_coefficient_by_axis_microvolt_per_K": {"a": {"300 K": [-260, -98, -27, null], "600 K": [-351, -169, -55, null], "900 K": [-408, -220, -81, null]}, "c": {"300 K": [-257, -96, -24, null], "600 K": [-347, -164, -49, null], "900 K": [-401, -213, -73, null]}}, "conductivity_over_relaxation_time_1e18_per_ohm_m_s": {"300 K": [0.17, 1.6, 11, null], "600 K": [0.16, 1.5, 11, null], "900 K": [0.14, 1.4, 11, null]}, "conductivity_over_relaxation_time_by_axis_1e18_per_ohm_m_s": {"a": {"300 K": [0.18, 1.7, 13, null], "600 K": [0.17, 1.6, 13, null], "900 K": [0.16, 1.5, 12, null]}, "c": {"300 K": [0.14, 1.3, 8.7, null], "600 K": [0.13, 1.2, 8.5, null], "900 K": [0.12, 1.1, 8.2, null]}}, "undoped_seebeck_coefficient_microvolt_per_K": {"900 K": -573}, "undoped_seebeck_coefficient_with_scattering_by_density_of_states_microvolt_per_K": {"900 K": -597}, "undoped_seebeck_coefficient_by_axis_microvolt_per_K": {"a": {"900 K": -585}, "c": {"900 K": -540}}, "undoped_conductivity_over_relaxation_time_1e18_per_ohm_m_s": {"900 K": 0.0081}, "undoped_conductivity_over_relaxation_time_by_axis_1e18_per_ohm_m_s": {"a": {"900 K": 0.0088}, "c": {"900 K": 0.0067}}, "undoped_carriers_of_each_sign_per_cm3": {"900 K": 5.3e+16}, "fermi_level_above_the_conduction_band_bottom_eV": {"300 K": [-0.01, 0.1, 0.39, null], "600 K": [-0.08, 0.07, 0.39, null], "900 K": [-0.17, 0.03, 0.37, null]}, "conductivity_mass_in_electron_masses": {"300 K": [0.17, 0.18, 0.25, null], "600 K": [0.18, 0.19, 0.25, null], "900 K": [0.2, 0.2, 0.26, null]}, "seebeck_mass_in_electron_masses": {"300 K": [0.16, 0.16, 0.19, null], "600 K": [0.16, 0.17, 0.19, null], "900 K": [0.17, 0.17, 0.2, null]}, "highest_power_factor_over_relaxation_time_1e10_W_per_m_K2_s": {"300 K": 1.6, "600 K": 4.3, "900 K": 7.7}, "doping_at_that_power_factor_per_cm3": {"300 K": 5e+18, "600 K": 2e+19, "900 K": 3e+19}, "seebeck_coefficient_at_that_power_factor_microvolt_per_K": {"300 K": -134, "600 K": -135, "900 K": -135}, "gap_of_these_bands_eV": 1.26}, "ground_state": {"method": "r²SCAN", "program": "dft", "energy_above_hull_meV_per_atom": 19, "magnetic_order": "none"}, "notes_on_the_results": {"notes": ["The bands are r²SCAN's, corrected by a fit to HSE06's own levels at 34 k-points. Near the edges the fit misses a point that is left out of it by about 3 meV, on average.", "The bands have a gap of 1.26 eV, against a gap of 0.77 eV in r²SCAN with spin–orbit coupling.", "Within 0.3 eV of their bottom, the conduction bands have minima at Γ (one valley).", "The undoped values hang on the gap, and the coefficient above all on the assumption that electrons and holes have the same relaxation time. At 900 K they hold only for a perfect crystal, since a real one's defects can outnumber so few carriers. At 900 K the coefficient can be tens of μV/K off, since the sums count no state over 18 kT from the Fermi level. At 300 and 600 K the gap is too wide for the sums to give them.", "A null Seebeck coefficient at one doping is where the Fermi level would lie over 0.5 eV beyond the gap, which wasn't calculated.", "The remaining notes are on the crystal's structure and ground state.", "At its size, the gap in r²SCAN is typically 20 to 40% too narrow, by our tests, and can be under half the real one."]}, "run_times": {"this_property": ["r²SCAN+SOC single point with band energies, 8 runs (13 atoms, 4×4×4 k-mesh): from 9 s (bands at 4 k-points) to 63 s (bands at 119 k-points) on 16 vCPUs, summing to 4.2 min.", "Gaussian-process model of a hybrid's correction to the bands, 3 runs: 1 to 3 s each on 4 vCPUs (Intel Xeon), summing to 7 s.", "HSE06+SOC single point with band energies, 2 runs (13 atoms, 16 k-points, light settings): 3.6 min (bands at 12 k-points) and 6.3 min (bands at 18 k-points) on 16 vCPUs (AMD EPYC).", "BoltzTraP2, band interpolation and Boltzmann transport (13 atoms, 26 bands, 308 irreducible k-points): 11 s on 4 vCPUs (Intel Xeon).", "BoltzTraP2, band interpolation and search for valleys (13 atoms, 26 bands, 308 irreducible k-points): 9 s on 4 vCPUs (Intel Xeon).", "Together these used 3.8 vCPU-hours."]}}